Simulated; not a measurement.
{"formula": "Bi2MgFeO6", "space_group": "R3", "property": "refractive index and optical absorption", "method": {"name": "r²SCAN+U by independent particles, moved to HSE06's gap, without excitons, local fields, phonons or spin–orbit coupling", "program": "dft", "known_error": "We have no test on magnets, and in our tests on 54 other crystals with direct gaps over 1.2 eV, it missed the refractive index measured below the gap by 3% on average."}, "notes": ["HSE06 can hold up moments and open a false gap in a compound that is really a metal, as many with one d electron or a mixed valence are.", "The onsets share the error of HSE06's gap. In our tests on 44 magnetic insulators of 3d metals, HSE06 missed the measured gap, mostly an edge of absorption, by 0.7 eV on average, and was usually too wide.", "The remaining notes are on the crystal's structure and ground state.", "In our tests on oxides, the gap in r²SCAN with a U missed measured ones by 0.5 eV on average, and was about as often too wide as too narrow.", "r²SCAN+U can choose the wrong magnetic order, or give one to a crystal that really has none."], "caution": "Some of these results are doubtful; see the notes after them.", "values": {"refractive_index_at_long_wavelengths": 2.63, "electronic_permittivity": 6.92, "refractive_index_at_589_nm": 2.53, "refractive_index_at_589_nm_by_polarisation": {"across c": 2.63, "along c": 2.3}, "birefringence_at_long_wavelengths": 0.243, "birefringence_at_589_nm": 0.36, "abbe_number": null, "onset_of_direct_absorption_at_1_per_μm_eV": 1.21, "onset_above_band_gap_eV": 0.16, "onset_of_direct_absorption_at_10_per_μm_eV": 1.34, "direct_absorption_at_589_nm_per_μm": 5.9, "efficiency_of_an_ideal_solar_cell_0.5_μm_thick_by_direct_absorption_percent": 27.5}, "structure": {"cell": {"a": 5.549, "c": 14.145}, "sites": [["Bi", "3a", 0, 0, 0], ["Bi", "3a", 0, 0, 0.4945], ["Mg", "3a", 0, 0, 0.2155], ["Fe", "3a", 0, 0, 0.7161], ["O", "9b", 0.0727, 0.3605, 0.282], ["O", "9b", 0.0937, 0.7436, 0.7798]], "relaxed_in": "r²SCAN+U (U = 2.5 eV on Fe)", "starting_structure": "a calculated one, made by putting other elements into a structure from the Materials Project or the Crystallography Open Database and relaxing it with the learned potential PET-OMat"}, "ground_state": {"method": "r²SCAN+U", "program": "dft", "energy_above_hull_meV_per_atom": 78, "magnetic_order": "antiferromagnetic", "kind_of_order_is_decided_in_this_method": false}, "notes_on_the_results": {"notes": ["Every transition is moved up by 0.74 eV, which makes the least direct gap 1.20 eV, as in HSE06. The band gap in HSE06 is 1.05 eV, and without phonons nothing is absorbed between the two.", "The transition across r²SCAN+U's least direct gap is forbidden or nearly so: its Kane energy 2|p|²/m is under 0.01 eV. No transition at that point up to 3.0 eV higher has a mean Kane energy of 1 eV.", "The polarisations' onsets lie close together: their spread, from where one reaches 1 per μm to where all do, is 0.04 eV.", "Up to 8 eV, the mean ε₂, smoothed by 0.1 eV, has peaks of 3.6 at 1.4 eV, 4.5 at 2.9 eV, 7.3 at 5.9 eV and 6.7 at 7.4 eV.", "Light of 589 nm lies above the direct gap, so the index there is the real part of a complex one, which we haven't tested and which can change fast with the wavelength. The mean index rises by 0.5013 from 656 to 486 nm, for an Abbe number of 3.1, which doesn't count, since the crystal absorbs at or near those wavelengths.", "Sunlight (AM1.5G) offers 45.5 mA/cm² above the band gap of 1.05 eV, of which a film 500 nm thick on a mirror, with no reflection at its front, absorbs 39.4 by direct transitions. With only the radiative loss of a perfect absorber with that gap, a film's efficiency would be 27.5%. That is as uncertain as the absorption near the edge.", "The shift exceeds the gap that it corrects, so the strength of the absorption near the edge is uncertain. Where that absorption is strong, the index is uncertain too, even at long wavelengths. In a magnet one shift for all transitions is crude, and those within an ion's own shell, which colour many such crystals, are missing. Its magnetic order, with its orbitals, has less symmetry than the given structure, and so adds to any difference between polarisations. Domains, or warmth, would average that part out. If p, d or f levels of Bi form a band edge, spin–orbit coupling mixes them, which can brighten a weak or forbidden transition, though not one that parity forbids.", "The order of its spins splits polarisations that the given structure makes alike, so the spread of the onsets is unsure, and the birefringence may owe something to that order.", "The remaining notes are on the crystal's structure and ground state.", "The magnetic order is undecided, since the states that were compared may fill their orbitals differently.", "In its magnetic order, a distortion shifts atoms by up to 0.02 Å, which is averaged out in the structure that is given.", "The ground state's band edges weren't searched for again with spin–orbit coupling, so its gap with that may be too wide."]}, "run_times": {"this_property": ["HSE06 single point with band energies (40 atoms, 16 k-points, bands at 8 k-points, spin-polarised): 3.5 min on 32 vCPUs (AMD EPYC).", "r²SCAN+U single point with independent-particle optics, 2 runs (40 atoms, 128 k-points, spin-polarised): 9.0 min (1 k-point for the optics, 66 empty bands) and 97 min (132 empty bands, k·p interpolation between the k-points) on 16 vCPUs (AMD EPYC).", "Together these used 30 vCPU-hours."]}}